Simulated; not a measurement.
{"formula": "Ba2Pd4As3P", "space_group": "P-4m2", "property": "plasma frequency and Fermi velocity", "method": {"name": "r²SCAN", "program": "The DFT code and BoltzTraP2 26.3.1", "known_error": "In our tests on 28 metals, its plasma frequencies missed the measured ones by 13% in the median and were mostly too high, most of all in the magnets Fe and FeSn, at 1.7 and 2.6 times the measured."}, "notes": ["BoltzTraP2 interpolated the bands from 1617 irreducible k-points. The sums over the Fermi surface are at 300 K, without spin–orbit coupling. The plasma frequency is Drude's, unscreened. All electrons are taken to have one mean free path λ, which isn't calculated. Correlations that make electrons heavier are left out."], "structure": {"cell": {"a": 4.523, "c": 10.165}, "sites": [["Ba", "2g", 0, 0.5, 0.2545], ["Pd", "1a", 0, 0, 0], ["Pd", "1b", 0.5, 0.5, 0], ["Pd", "2g", 0, 0.5, 0.6064], ["As", "1c", 0.5, 0.5, 0.5], ["As", "2g", 0, 0.5, 0.874], ["P", "1d", 0, 0, 0.5]], "relaxed_in": "r²SCAN", "starting_structure": "a calculated one from the Alexandria database"}, "values": {"plasma_frequency_eV": 3.81, "rms_fermi_velocity_1e5_m_per_s": 4.58, "resistivity_times_mean_free_path_1e-16_ohm_m2": 17.6, "lowest_plasma_frequency_eV": 1.25, "highest_plasma_frequency_eV": 4.58, "resistivity_times_mean_free_path_along_best_axis_1e-16_ohm_m2": 12.3, "resistivity_times_mean_free_path_along_worst_axis_1e-16_ohm_m2": 116}, "ground_state": {"method": "r²SCAN", "program": "dft", "energy_above_hull_meV_per_atom": 34, "magnetic_order": "none"}, "notes_on_the_results": {"notes": ["The plasma frequency is 4.58 eV in the ab plane and 1.25 along c, with a root mean square of 3.81. On their own k-mesh, these sums have 0.55 states per eV and atom at the Fermi level.", "The resistivity times λ is 12.3 × 10⁻¹⁶ Ω m² in the ab plane and 116 along c, with a harmonic mean of 17.6."]}, "run_times": {"this_property": ["r²SCAN single point with band energies (10 atoms, 216 k-points, bands at 50 k-points): 23 s on 4 vCPUs (AMD EPYC).", "r²SCAN single point with band energies, 9 runs (10 atoms, 216 k-points): from 11 s (bands at 105 k-points) to 35 s (bands at 808 k-points) on 16 vCPUs, summing to 3.8 min.", "BoltzTraP2, band interpolation and Boltzmann transport, 5 runs (10 atoms): from 4 s (5 bands, 50 irreducible k-points) to 18 s (6 bands, 1,617 irreducible k-points) on 4 vCPUs (AMD EPYC), summing to 38 s.", "Together these used 65 vCPU-minutes."]}}